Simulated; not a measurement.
{"formula": "Au6ZnSn", "space_group": "C2/m", "property": "electric field gradients and quadrupole couplings", "method": {"name": "r²SCAN", "program": "dft", "known_error": "These runs use's own PAW data, which differ from the ground state's."}, "notes": ["The gradients are for atoms at rest. Vzz is the tensor's principal value of largest size. A coupling is the size of eQVzz/h, for the isotope's tabulated quadrupole moment Q (Stone, IAEA, INDC(NDS)-0833, 2021). A site's number counts its element's sites in the structure's order.", "Spin–orbit coupling is left out, which can move the gradients at and beside Au and Sn. In our tests it moved some heavy elements' by next to nothing, and Bi's in Bi₂Se₃ by over half."], "caution": "Some of these results are doubtful; see the notes after them.", "values": {"sites": {"Au1": {"Vzz_1e21_V_per_m2": -8.58, "asymmetry": 0.62, "Vzz_axis": "at 48° to its shortest bond (to Zn)", "isotope": "197Au", "quadrupole_coupling_size_MHz": 113, "highest_NQR_line_MHz": 60.3}, "Au2": {"Vzz_1e21_V_per_m2": 12.6, "asymmetry": 0.88, "Vzz_axis": "at 72° to its shortest bond (to Zn)", "isotope": "197Au", "quadrupole_coupling_size_MHz": 167, "highest_NQR_line_MHz": 93.6}, "Zn": {"Vzz_1e21_V_per_m2": -6.58, "asymmetry": 0.21, "isotope": "67Zn", "quadrupole_coupling_size_MHz": 19.4, "highest_NQR_line_MHz": 5.78}, "Sn": {"Vzz_1e21_V_per_m2": -6.21, "asymmetry": 0.06}}}, "structure": {"cell": {"a": 7.378, "b": 7.099, "c": 6.59, "beta": 121.7}, "sites": [["Au", "4i", 0.2782, 0, 0.4737], ["Au", "8j", 0.1053, 0.2183, 0.7517], ["Zn", "2a", 0, 0, 0], ["Sn", "2b", 0, 0.5, 0]], "relaxed_in": "r²SCAN", "starting_structure": "a calculated one from the Alexandria database"}, "ground_state": {"method": "r²SCAN", "program": "dft", "energy_above_hull_meV_per_atom": 62, "magnetic_order": "none"}, "notes_on_the_results": {"notes": ["By Löwdin's projections in the DFT code, Au1's d orbitals hold 9.77 electrons, and dxy + dx²−y² − (dxz + dyz)/2 − dz² is +0.01, with z along the axis of Vzz; Au2's d orbitals hold 9.74 electrons, and dxy + dx²−y² − (dxz + dyz)/2 − dz² is +0.01, with z along the axis of Vzz. These counts move charge from anions to cations, so they compare only between sites with like neighbours, and to about 0.03 electron. A positive imbalance makes Vzz more positive, but uneven p orbitals, which aren't counted, often outweigh it.", "The gradient at Au1 and Au2 is less sure than the known error says. Those of linear gold(I) were 11 to 38% too small, and those of square-planar gold(III) up to 1.9 mm/s off, most of all where the measured one is near zero.", "At Zn and Sn, a coarser mesh of k-points may change the gradient by up to a quarter, or by 0.04 × 10²¹ V/m² where it is small.", "Where the asymmetry is near 1, Vzz's sign and axis say little."]}, "run_times": {"this_property": ["r²SCAN single point with electric field gradients (8 atoms, 2,873 k-points): 64 s on 16 vCPUs (Intel Xeon).", "r²SCAN single point with electric field gradients on a coarser k-mesh as a check (8 atoms, 1,350 k-points): 74 s on 4 vCPUs (Intel Xeon).", "r²SCAN single point (8 atoms, 600 k-points): 19 s on 16 vCPUs (AMD EPYC).", "Together these used 27 vCPU-minutes."]}}